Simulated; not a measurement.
{"formula": "Eu2GeRuO8", "space_group": "P1", "property": "refractive index and optical absorption", "method": {"name": "r²SCAN by independent particles, moved to HSE06's gap, without excitons, local fields, phonons or spin–orbit coupling", "program": "dft", "known_error": "We have no test on magnets, and in our tests on 54 other crystals with direct gaps over 1.2 eV, it missed the refractive index measured below the gap by 3% on average."}, "notes": ["Spin–orbit coupling, which is left out, splits a partly filled f shell, and may change the gap and this spectrum markedly.", "The onsets share the error of HSE06's gap. In our one test on a magnet of a 4d or 5d metal HSE06's gap was about 2 eV wider than the measured one, and in 44 magnetic insulators of 3d metals it missed by 0.7 eV on average.", "Coordinates of k are in the reciprocal axes of the conventional cell.", "The remaining notes are on the crystal's structure and ground state.", "r²SCAN puts Eu's filled 4f levels too high, which narrows the gap of a compound of divalent Eu or closes it, and its volume can be 5% too small. It also binds trivalent Eu too weakly, by about 0.6 eV for each Eu atom beyond its usual error, in our test against measurement.", "Beside the open 4f shell of trivalent Ce, Eu or Yb, the gap in r²SCAN usually opens at the 4f levels, and was 4 to 8 times too narrow in our tests on five oxides.", "r²SCAN can choose the wrong magnetic order, or give one to a crystal that really has none."], "caution": "Some of these results are doubtful; see the notes after them.", "values": {"refractive_index_at_long_wavelengths": 2.4, "electronic_permittivity": 5.78, "refractive_index_at_589_nm": 2.87, "refractive_index_at_589_nm_by_polarisation": {"at 55° from a": 2.63, "at 33° from b": 2.92, "at 29° from c": 3.04}, "birefringence_at_long_wavelengths": 0.201, "birefringence_at_589_nm": 0.416, "abbe_number": null, "onset_of_direct_absorption_at_1_per_μm_eV": 2.38, "onset_above_band_gap_eV": 0.21, "onset_of_direct_absorption_at_10_per_μm_eV": 2.42, "direct_absorption_at_589_nm_per_μm": 0, "efficiency_of_an_ideal_solar_cell_0.5_μm_thick_by_direct_absorption_percent": 13.2}, "structure": {"cell": {"a": 5.018, "b": 5.28, "c": 6.523, "alpha": 110.98, "beta": 108.36, "gamma": 92.4}, "sites": [["Eu", "1a", 0, 0, 0], ["Eu", "1a", 0.2209, 0.7087, 0.4701], ["Ge", "1a", 0.5027, 0.5046, 0.9866], ["Ru", "1a", 0.7411, 0.2492, 0.5412], ["O", "1a", 0.0118, 0.0801, 0.6596], ["O", "1a", 0.2754, 0.6788, 0.8367], ["O", "1a", 0.3258, 0.4117, 0.1482], ["O", "1a", 0.4285, 0.0166, 0.339], ["O", "1a", 0.5974, 0.2025, 0.8007], ["O", "1a", 0.6926, 0.5995, 0.6478], ["O", "1a", 0.8365, 0.7201, 0.1573], ["O", "1a", 0.9096, 0.2956, 0.3396]], "relaxed_in": "r²SCAN", "starting_structure": "a guess, made by putting other elements into another crystal's structure, and relaxing or resizing it with learned potentials"}, "ground_state": {"method": "r²SCAN", "program": "dft", "energy_above_hull_meV_per_atom": 19, "magnetic_order": "ferromagnetic", "kind_of_order_is_decided_in_this_method": false}, "notes_on_the_results": {"notes": ["Every transition is moved up by 2.20 eV, which makes the least direct gap 2.38 eV, as in HSE06. The band gap in HSE06 is 2.17 eV, and without a phonon or the flip of a spin nothing is absorbed between the two.", "The transition across r²SCAN's least direct gap, at the zone-boundary point k = (0.5, 0, 0), is forbidden or nearly so: its Kane energy 2|p|²/m is under 0.01 eV. No transition at that point up to 3.0 eV higher has a mean Kane energy of 1 eV. But absorption is strong just above that gap, so the transition across the least direct gap doesn't describe the edge.", "The polarisations' onsets lie close together: their spread, from where one reaches 1 per μm to where all do, is 0.01 eV.", "Up to 9 eV, the mean ε₂, smoothed by 0.1 eV, has peaks of 9.3 at 2.6 eV and 3.6 at 4.7 eV.", "The mean index rises by 0.4389 from 656 to 486 nm, for an Abbe number of 4.3, which doesn't count, since the crystal absorbs at or near those wavelengths.", "Sunlight (AM1.5G) offers 11.2 mA/cm² above the band gap of 2.17 eV, of which a film 500 nm thick on a mirror, with no reflection at its front, absorbs 7.7 by direct transitions. With only the radiative loss of a perfect absorber with that gap, a film's efficiency would be 13.2%. That is as uncertain as the absorption near the edge.", "The shift exceeds the gap that it corrects, so the strength of the absorption near the edge is uncertain. Where that absorption is strong, the index is uncertain too, even at long wavelengths. In a magnet one shift for all transitions is crude, and those within an ion's own shell, which colour many such crystals, are missing. r²SCAN misplaces the f levels of Eu, so the transitions from or to them are unreliable.", "HSE06 can hold up moments and open a false gap in a compound of a 4d or 5d metal that is really a metal, as many ruthenates and molybdates are.", "The remaining notes are on the crystal's structure and ground state.", "The crystal's relaxation began in space group C2 with 12 atoms in the primitive cell, and didn't keep that symmetry.", "Its Eu has a moment of about 6 μB, which marks it as trivalent, or nearly so. The real trivalent ion has no moment in its ground state, since its orbital moment, which is left out here, cancels its spin. r²SCAN also puts its one empty majority-spin 4f level at or just above the Fermi level, which closes any real gap or makes it far too narrow.", "The magnetic order is undecided, since an order that lay near or below parallel spins in rougher runs has no final run on this structure.", "The ground state leaves out spin–orbit coupling, which is strong on Ru, and can change or remove the moments, and with them the order and any gap."]}, "run_times": {"this_property": ["HSE06 single point with band energies (12 atoms, 48 k-points, bands at 7 k-points, spin-polarised): 82 s on 16 vCPUs (Intel Xeon).", "r²SCAN single point with independent-particle optics (12 atoms, 288 k-points, 127 bands, k·p interpolation between the k-points, spin-polarised): 3.5 min on 16 vCPUs (Intel Xeon).", "r²SCAN single point with independent-particle optics (12 atoms, 288 k-points, 1 k-point for the optics, 44 empty bands, spin-polarised): 8.8 min on 16 vCPUs (Intel Xeon).", "Together these used 3.6 vCPU-hours."]}}